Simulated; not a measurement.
{"material": "amorphous Zr₅₅Ti₄₅ oxide", "nominal_atomic_percent": {"O": 66.67, "Ti": 15.0, "Zr": 18.33}, "how_its_cells_were_made": "The learned potential PET-MAD-S 1.6 cooled 6 melts of about 100 atoms (starting temperature 3600 to 4000 K) at 79 to 88 K/ps, with its pressure corrected to DFT's, to 45% of their starting temperature, and then to 300 K in a few ps. VASP, in r²SCAN+rVV10 without spin, then relaxed each glass's atoms and volume at 0 K. Springs kept the hot anions from pairing. So fast a quench leaves more disorder than a real glass has, and the composition may really crystallise or unmix.", "cell": "Number 3 of 6. One cell's values scatter about the glass's.", "atoms_in_the_cell": {"O": 68, "Ti": 15, "Zr": 19}, "structure": {"method": "A learned potential's quench, last relaxed in r²SCAN+rVV10 by our DFT code.", "cubic_cell_side_angstrom": 10.595, "positions_angstrom": {"O": [[6.74, 9.57, 5.12], [5.06, 5.34, 8.53], [5.94, 0.18, 3.0], [5.31, 7.79, 7.12], [6.53, 4.48, 3.5], [4.22, 6.87, 10.53], [1.69, 4.68, 3.03], [7.92, 1.6, 3.7], [2.21, 2.55, 1.21], [2.11, 1.85, 7.35], [8.9, 0.6, 6.07], [10.21, 8.64, 9.89], [7.87, 0.96, 10.47], [5.78, 1.95, 0.93], [2.16, 0.6, 3.03], [4.44, 4.25, 0.51], [3.46, 5.04, 5.38], [0.66, 8.28, 4.48], [6.54, 7.24, 4.06], [8.09, 9.64, 9.09], [9.14, 4.86, 2.49], [0.71, 0.21, 5.49], [4.23, 3.34, 3.22], [0.93, 6.94, 2.29], [10.55, 9.44, 1.68], [7.48, 7.32, 10.19], [2.06, 0.84, 9.77], [1.71, 2.9, 5.2], [5.47, 1.72, 5.11], [8.56, 7.38, 2.41], [0.64, 8.72, 6.91], [2.24, 9.15, 0.61], [10.2, 1.65, 8.37], [3.98, 6.04, 2.91], [4.47, 1.01, 8.99], [0.15, 2.6, 2.69], [7.83, 4.54, 10.17], [5.38, 8.57, 1.93], [3.19, 9.93, 7.4], [2.87, 7.44, 6.08], [6.21, 0.45, 7.1], [5.33, 9.27, 9.83], [2.18, 7.9, 8.97], [3.1, 8.48, 3.74], [8.63, 8.49, 6.73], [10.42, 6.44, 8.1], [3.72, 0.36, 1.02], [6.99, 3.36, 6.18], [0.92, 5.83, 5.8], [0.7, 3.77, 7.42], [0.14, 3.46, 10.28], [9.04, 9.28, 4.05], [5.83, 5.58, 6.07], [8.57, 6.05, 5.07], [1.92, 5.61, 0.12], [2.87, 3.44, 9.31], [2.7, 5.57, 7.86], [3.67, 0.14, 4.98], [9.98, 6.17, 0.32], [7.96, 10.0, 1.59], [8.39, 2.68, 1.5], [7.86, 6.2, 7.59], [8.87, 3.85, 7.98], [10.24, 0.91, 0.25], [6.85, 2.47, 8.86], [6.47, 6.05, 1.55], [4.2, 3.16, 6.83], [9.64, 3.38, 5.16]], "Ti": [[5.03, 4.88, 2.19], [4.34, 6.27, 6.94], [1.24, 2.36, 8.97], [10.24, 8.21, 2.94], [9.16, 10.07, 0.13], [1.39, 7.1, 7.37], [7.77, 5.92, 3.47], [2.42, 3.89, 6.64], [7.19, 1.27, 1.78], [9.85, 9.55, 5.69], [3.52, 5.2, 9.71], [8.17, 5.9, 0.62], [9.12, 3.02, 3.27], [5.67, 7.72, 0.35], [7.05, 0.79, 5.35]], "Zr": [[1.42, 0.42, 1.16], [7.08, 9.02, 3.15], [1.12, 7.54, 0.16], [2.27, 6.47, 4.08], [2.29, 2.72, 3.3], [5.31, 3.76, 5.07], [6.48, 0.4, 9.07], [0.53, 4.64, 1.34], [6.95, 7.45, 6.05], [0.01, 1.95, 6.33], [3.33, 9.71, 9.44], [6.83, 4.27, 7.91], [8.84, 7.76, 8.63], [3.94, 2.2, 0.1], [2.29, 9.38, 5.52], [4.2, 1.08, 6.77], [4.01, 10.08, 2.88], [9.7, 5.06, 6.6], [8.85, 2.7, 9.83]]}}, "density": {"method": "The volume that VASP's r²SCAN+rVV10 gave after the learned potential's quench.", "known_error": "It was 4% from the measured density (root mean square) in 45 oxide glasses and dense films.", "g_per_cm3": 4.94}, "thermal_conductivity": {"method": "Calculated by the harmonic theory of Allen and Feldman, in r²SCAN+rVV10 without spin, by our plane-wave PAW DFT code. That relaxed the cell's atoms again at its volume, to 0.003 eV/Å, and found its force constants by perturbation theory, at 500 eV and Γ. They were interpolated to 4×4×4 wavevectors, with the long-ranged forces of the Born charges. A mode's diffusivity sums its couplings to the others by the heat flux, and we gave that sum's delta function a Gaussian's standard deviation of 1.2 meV, which is four spacings of the lower half of the modes. The modes have Bose–Einstein statistics, and the structure is frozen at every temperature. Anharmonicity, the long free paths of sound waves, any electrons' heat and a film's interfaces are left out.", "known_error": "It usually reads low, and it failed its check on films. For about 55 bulk oxide glasses at room temperature, it gave a median 0.8 of the measured value, and 0.65 to 1.1 for eight in ten. About a quarter of those were measured as diffusivities, which we multiplied by our own heat capacities. For 19 oxide and nitride films the median was 0.8 too, but that range was 0.5 to 1.6, and it predicted the changes between one laboratory's films no better than assuming none. In–Zn and In–Ga–Zn oxides read 0.45 to 0.75, and no oxide of Hf or Zr could be checked. Other temperatures are nearly unchecked, and the cold values can be much lower still, as Si₃N₄'s was at 100 K.", "cautions": ["Some of these results are doubtful; see the notes after them."], "at_300_k_w_per_m_k": 1.11, "along_x_y_and_z_at_300_k_w_per_m_k": [1.14, 1.09, 1.11], "by_temperature_w_per_m_k": {"100 K": 0.499, "150 K": 0.736, "200 K": 0.907, "250 K": 1.03, "300 K": 1.11, "400 K": 1.22, "500 K": 1.28, "600 K": 1.31}, "notes_on_the_results": {"cautions": ["In this cell, some interpolated modes away from Γ are imaginary, and are left out."]}}, "dielectric_response": {"method": "Perturbation theory in r²SCAN+rVV10 by our DFT code, on a shifted 2×2×2 mesh, with the ions' part from the harmonic modes at Γ. One soft mode can dominate that part in a cell.", "known_error": "These weren't themselves checked against measurements. In 356 oxide cells both constants were a median 2% above those of a method in VASP, whose static constant erred by about 25% against measured oxides. That one was 1.6 to 1.8 times too high for five of nine films with much La or Zr, and only 0.4 to 0.6 of the four highest measured constants, those of Nb₂O₅, SrTa₂O₆, LaLuO₃ and a bismuth borate.", "electronic_dielectric_constant": 5.21, "static_dielectric_constant": 34.5, "mean_born_charges_e": {"O": -2.61, "Ti": 5.02, "Zr": 5.39}}, "run_times": ["r²SCAN+rVV10 relaxation, perturbation theory with a field and Allen–Feldman sums in our DFT code (102 atoms): 528 s on 16 vCPUs (AMD EPYC)."]}